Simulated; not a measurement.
{"formula": "Cs2AgInCl6", "space_group": "Fm-3m", "property": "the band gap in LAK, TASK, mTASK or HLE17, semilocal stand-ins for a hybrid", "method": {"name": "a meta-GGA made for gaps, starting from the crystal as relaxed in r²SCAN+rVV10", "program": "VASP 6.6.1", "settings": {"functional": "mTASK"}, "run_in": "mTASK", "in_general": "Each meta-GGA is self-consistent on the ground state's structure and magnetic order, without spin–orbit coupling. In our tests against measured gaps, mean errors for s–p semiconductors and wide-gap insulators were: TASK +0.1 and −0.5 eV, mTASK +0.4 and +0.5, LAK −0.2 and −2.4, HLE17 −0.3 and −1.7, and r²SCAN −0.6 and −2.5. All were low for oxides with empty d shells, and TASK averaged −0.7 in oxides and fluorides. VASP gives the levels, and our own scripts find the band edges. Any check in GPAW calls Libxc through a wrapper of our own for LAK and HLE17, and makes some of its PAW files afresh."}, "structure": {"cell": {"a": 10.423}, "sites": [["Cs", "8c", 0.25, 0.25, 0.25], ["Ag", "4a", 0, 0, 0], ["In", "4b", 0.5, 0.5, 0.5], ["Cl", "24e", 0.2576, 0, 0]], "relaxed_in": "r²SCAN+rVV10", "starting_structure": "a measured one from the Crystallography Open Database"}, "values": {"band_gap_in_mTASK_in_eV": 2.46, "excess_of_the_least_direct_gap_over_the_band_gap_in_mTASK_in_eV": 0}, "notes_on_the_results": {"notes": ["Band gap in mTASK, by VASP, on the structure that r²SCAN+rVV10 gave: 2.46 eV, direct, at Γ.", "Band gap in r²SCAN+rVV10 itself, by our DFT code in the ground state: 1.54 eV, direct, at Γ."]}, "run_times": {"this_calculation": ["VASP, mTASK ground state and band-edge search (10 atoms, 3×3×3 k-mesh): 5.4 min on 16 vCPUs (Intel Xeon)."]}}